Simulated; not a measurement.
{"formula": "RbNaPuCl6", "space_group": "P-31c", "property": "electric field gradients and quadrupole couplings", "method": {"name": "r²SCAN+U (U = 1 eV on Pu)", "program": "dft", "known_error": "In our tests on 74 crystals, none a known magnet or with a U, 83 quadrupole couplings lay typically 10% from the measured ones, but small ones can be far off, and in four salts with nearly degenerate d orbitals Fe's Mössbauer splittings were mostly 1.6 to 3 times too large."}, "notes": ["The gradients are for atoms at rest. Vzz is the tensor's principal value of largest size. A coupling is the size of eQVzz/h, for the isotope's tabulated quadrupole moment Q (Stone, IAEA, INDC(NDS)-0833, 2021).", "Spin–orbit coupling is left out, which can move the gradients at and beside Pu. In our tests it moved some heavy elements' by next to nothing, and Bi's in Bi₂Se₃ by over half.", "The remaining notes are on the crystal's structure and ground state.", "r²SCAN+U can choose the wrong magnetic order, or give one to a crystal that really has none."], "caution": "The crystal's structure or ground state is in some doubt; see the notes after the results.", "values": {"sites": {"Rb": {"Vzz_1e21_V_per_m2": -1.04, "asymmetry": 0.26, "isotope": "87Rb", "quadrupole_coupling_size_MHz": 3.36, "highest_NQR_line_MHz": 1.7}, "Na": {"Vzz_1e21_V_per_m2": 0.177, "asymmetry": 0.5, "isotope": "23Na", "quadrupole_coupling_size_MHz": 0.446, "highest_NQR_line_MHz": 0.232}, "Pu": {"Vzz_1e21_V_per_m2": null}, "Cl": {"Vzz_1e21_V_per_m2": 5.93, "asymmetry": 0.31, "Vzz_axis": "towards a neighbouring Pu", "isotope": "35Cl", "quadrupole_coupling_size_MHz": 11.7, "highest_NQR_line_MHz": 5.95}}}, "structure": {"cell": {"a": 7.108, "c": 14.037}, "sites": [["Rb", "2b", 0, 0, 0], ["Na", "2c", "1/3", "2/3", 0.25], ["Pu", "2d", "2/3", "1/3", 0.25], ["Cl", "12i", 0.0199, 0.3766, 0.6442]], "relaxed_in": "r²SCAN+U (U = 1 eV on Pu)", "starting_structure": "a calculated one from the Alexandria database"}, "ground_state": {"method": "r²SCAN+U", "program": "dft", "energy_above_hull_meV_per_atom": 5, "magnetic_order": "ferromagnetic", "kind_of_order_is_decided_in_this_method": false}, "notes_on_the_results": {"notes": ["In 10²¹ V/m², Vzz comes out as −22.5 (asymmetry 0.05) at Pu. That isn't given as a value, since the f shell may be partly filled, and this calculation can't be relied on for which of its orbitals are filled.", "By Löwdin's projections, Cl's p orbital along the axis of Vzz holds 1.75 electrons, and the two across it 1.86 each on average. These counts move charge from anions to cations, so they compare only between sites with like neighbours, and to about 0.03 electron. In our tests an imbalance of under 0.2 electron followed the gradient poorly.", "The gradients are those of the magnetic state, whose order, uneven filling of the orbitals or slight distortion can give a site a gradient or an asymmetry that the structure's symmetry forbids. Where it makes a site's atoms differ, the largest is given. Vzz runs from +5.14 to +5.93 at Cl. An NQR line leaves out the hyperfine field of that order, which would split it.", "The remaining notes are on the crystal's structure and ground state.", "The ground state's moments on plutonium are the spins alone, without the orbital moments that spin–orbit coupling brings. The real moments on plutonium, and their order, may be quite different, or they may vanish.", "The magnetic order is undecided, since the lowest states are too close to rank with confidence. The spins lie 7.1 Å or more apart and hardly couple, so they would be paramagnetic at all but the lowest temperatures.", "An order of the f orbitals strains the crystal by up to 0.8% and shifts atoms by up to 0.07 Å, which is averaged out in the structure that is given.", "The electrons with a U may settle in several states, and this is the lowest that a search found in this cell."]}, "run_times": {"this_property": ["r²SCAN+U single point with electric field gradients (18 atoms, 80 k-points, spin-polarised): 1.8 min on 16 vCPUs (Intel Xeon).", "r²SCAN+U single point (18 atoms, 80 k-points, spin-polarised): 1.9 min on 16 vCPUs (Intel Xeon).", "Together these used 59 vCPU-minutes."]}}